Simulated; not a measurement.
{"formula": "Mg6SnO8", "space_group": "Fm-3m", "property": "point defect", "of": {"defect": "Li on Mg's site"}, "method": {"name": "r²SCAN supercell at one k-point, searched from several starting structures in PBEsol, corrected for its size, and set against HSE06's band edges", "program": "VASP 6.6.1, with our DFT code for the band edges and the permittivity, and pydefect 0.10.1 for the correction", "known_error": "Twenty-four acceptors' levels were 0.26 eV from measured ones on average, and mostly too deep, and localised holes were up to 0.8 eV too deep; formation energies were 0.5 eV off for Schottky and Frenkel pairs, nearly all in halides, and a like calculation of neutral oxygen vacancies was 0.8 eV off."}, "notes": ["Charges from +1 to −1 were calculated, in a supercell of 90 atoms whose images lie 10.5 Å apart. There, at one mean-value k-point, away from Γ, VASP relaxed ten defect structures with PBEsol, and then, with r²SCAN, the best at each charge that the defect held. A relaxation stops, often at its first step in the second functional, once it is predicted to gain under 4 meV more in the first or 8 meV in the second, and that gain is counted. One that runs out of steps may have up to 50 meV left. The size correction (after Kumagai and Oba) uses a static permittivity of 9.7.", "The remaining notes are on the crystal's structure and ground state.", "The gap in r²SCAN is typically 20 to 30% too narrow, by our tests."], "caution": "Some of these results are doubtful; see the notes after them.", "structure": {"cell": {"a": 8.537}, "sites": [["Mg", "24d", 0, 0.25, 0.25], ["Sn", "4a", 0, 0, 0], ["O", "8c", 0.25, 0.25, 0.25], ["O", "24e", 0.2391, 0, 0]], "relaxed_in": "r²SCAN", "starting_structure": "a guess, made by putting other elements into a known structure and scaling its cell"}, "values": {"host_band_gap_eV": 5.57, "stable_charges": [0, -1], "further_charges_may_be_stable": true, "transition_levels": [{"charges": "0/-1", "above_valence_band_eV": 1.33, "below_conduction_band_eV": 4.24, "kind": "hole localised at the defect"}], "formation_energy_with_fermi_level_at_valence_band_top_eV": {"+1": 2.38, "0": 1.42, "-1": 2.76}, "formation_energy_with_fermi_level_in_mid_gap_eV": -0.03, "growth_for_these_energies": {"favours_the_defect": "most", "chemical_potentials_from_elements_at_0_K_eV": {"Li": -2.79, "Mg": -4.85}, "in_equilibrium_with": ["the phases into which the crystal would decompose, in its place", "O₂ gas at 1000 K and 1 bar", "solid Mg₂SnO₄ from Alexandria", "solid Li₂SnO₃"]}, "unpaired_electrons": {"0": 1, "-1": 0}, "capture_of_a_carrier": {"charge_before": 0, "captures": "electron", "zero_phonon_line_eV": 4.24, "relaxation_energy_eV": 1.26, "mean_phonon_energy_meV": 61, "huang_rhys_factor": 20.7, "classical_barrier_to_nonradiative_capture_eV": 1.75, "emission_peak_if_radiative_eV": 2.98, "emission_width_at_300_K_eV": 0.72}}, "ground_state": {"method": "r²SCAN", "program": "our DFT code", "energy_above_hull_meV_per_atom": 64, "magnetic_order": "none"}, "notes_on_the_results": {"notes": ["The perfect crystal gains by a distortion that a defect or a carrier set off in another calculation, so it is probably unstable at 0 K, and these numbers are for the undistorted form.", "Aligned by the mean electrostatic potential, HSE06's valence-band top lies 0.78 eV below r²SCAN's, and its conduction-band bottom 0.13 eV above r²SCAN's, whose gap is 4.66 eV with the supercell's settings. These values leave out spin–orbit coupling, which hardly changes the ground state's gap. Unless it is said below, a deep level stays put while those edges move, so its depth changes by that edge's shift.", "At the level (0/−1) the hole is localised on a pair of O that were 2.84 Å apart. Its energy is taken from the orbital that it empties, in the distorted cell with that orbital filled, since r²SCAN would spread it out, and moves with the valence-band top from r²SCAN to HSE06. It isn't known whether the defect can turn positive, since no starting structure put a second hole into the first one's distortion.", "At a charge of −1, it has 6 O at 2.18 to 2.24 Å, where Mg had 6 O at 2.14 Å. At a charge of 0 the defect has the localised hole. It is shared by two O, which close from 2.84 to 2.60 Å and hold 60% and 26% of its orbital.", "These energies put the crystal 64 meV per atom above its competing phases of other formulas, so it is taken as level with them, which narrows the chemical potentials' range or fixes them.", "At a charge of 0 the defect can capture an electron from the conduction-band bottom, which frees 4.24 eV. The atoms then move, by 1.8 amu^½ Å in mass-weighted distance, and give 1.26 eV to phonons, so the emission peaks at 2.98 eV. Of that relaxation, 0.40 eV is the correction for the cell's size, mostly for the ions' polarisation beyond it. The motion and its forces are only those within the cell. By the forces that set off that motion, the phonons' mean energy is 61 meV, and so the Huang–Rhys factor is 21. That makes the band 0.65 eV wide at half its height in the cold, and 0.72 eV at 300 K. The two states' parabolas cross 1.8 eV up, which is the classical barrier to capture without light. Any error in HSE06's gap passes into these energies. Stiff modes rule the phonons' mean energy, so the Huang–Rhys factor is a lower bound. In our tests in GaN, this method's emission peaks were 0.15 to 0.9 eV too low.", "By this method a hole also traps itself in the perfect crystal, by 0.51 eV, so no more than the rest of its depth binds it to the defect.", "O₂ is taken as no richer than at 1000 K and 1 bar, and all else is at 0 K. With the Fermi level less than 2.81 eV below the conduction-band bottom its energy is below zero, so it would form until it had pushed the Fermi level back. No growth is in equilibrium with so unstable a crystal. Its own atoms' chemical potentials are on average 0.06 eV higher than those that are used, and one element's may be many times that, which would shift the formation energies, but not the levels.", "Only the nearest neighbours are listed, so longer bonds may be left out. HSE06 often makes so wide a gap too narrow, by a few tenths of an eV or, in the widest, by over 2 eV, so levels may lie further from one edge or both than is given, and one just inside the true gap may be missed. The edges' error also passes into the formation energies of charged states, and of those with a shallow or localised carrier."]}, "run_times": {"this_property": ["Our DFT code, HSE06 single point with band energies (15 atoms, 3×3×3 k-mesh, bands at 1 k-point): 12 s on 16 vCPUs (AMD EPYC).", "Our DFT code, r²SCAN single point with band energies (15 atoms, 5×5×5 k-mesh, bands at 4 k-points): 4 s on 4 vCPUs (AMD EPYC).", "Our DFT code, r²SCAN DFPT Γ-point phonons, permittivity and Born charges with their ground state (15 atoms, 4×4×4 k-mesh, further k-points of its own for the field's response): 16 s on 16 vCPUs (AMD EPYC).", "pydefect, finite-size charge corrections, 16 runs: 2 to 3 s each on 4 vCPUs (AMD EPYC), summing to 37 s.", "Its runs, timed or not, include those on the perfect crystal, and any on an element, but not those behind its hull of competing phases."]}}